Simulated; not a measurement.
{"formula": "Ba2MnS3", "space_group": "Cmcm", "property": "Bader charges", "method": {"name": "r²SCAN+rVV10, with Bader's analysis of the density", "program": "our DFT code", "known_error": "In our tests on over 100 crystals, our DFT code's and VASP's mean charges of an element differed by 0.01 e in the median, and by about 0.3 e at most, in perchlorates, where our DFT code's match a calculation with all the electrons."}, "notes": ["A Bader charge is not an oxidation state: in a salt it's usually smaller, and in an alloy it also counts how the atoms share the space.", "Our own script averages the atoms' charges, and gives any maximum of the density on a bond between two like atoms of a non-metal or metalloid to those atoms.", "The remaining notes are on the crystal's structure and ground state.", "Without a U, the gap in r²SCAN+rVV10 of a compound with moments on an open d shell can be several times too narrow.", "r²SCAN+rVV10 can choose the wrong magnetic order, or give one to a crystal that really has none."], "values": {"mean_charges_e": {"Ba": 1.47, "Mn": 1.09, "S": -1.34}, "mean_basin_volumes_Å3": {"Ba": 27.8, "Mn": 14.1, "S": 35.2}}, "structure": {"cell": {"a": 4.259, "b": 13.432, "c": 12.246}, "sites": [["Ba", "4a", 0, 0, 0], ["Ba", "4c", 0, 0.2517, 0.25], ["Mn", "4c", 0, 0.5333, 0.25], ["S", "4c", 0, 0.9366, 0.25], ["S", "8f", 0, 0.3575, 0.5987]], "relaxed_in": "r²SCAN+rVV10", "starting_structure": "a calculated one from the Open Quantum Materials Database"}, "ground_state": {"method": "r²SCAN+rVV10", "program": "our DFT code", "energy_above_hull_meV_per_atom": 92, "magnetic_order": "antiferromagnetic"}, "notes_on_the_results": {"notes": ["The remaining notes are on the crystal's structure and ground state.", "The crystal lies 92 meV per atom above another structure of this formula, a measured one (COD 4344297) in space group Pnma."]}, "run_times": {"this_property": ["Our DFT code, r²SCAN+rVV10 single point with Bader charges (24 atoms, 60 k-points, spin-polarised): 57 s on 16 vCPUs (AMD EPYC)."]}}